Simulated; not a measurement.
{"formula": "CaBeTeO5", "space_group": "C2/c", "property": "relaxed structure and formation energy", "method": {"name": "r²SCAN", "program": "dft", "known_error": "On oxides and halides in our tests, it missed measured formation enthalpies by 0.07 eV per atom and volumes by 1% on average. Its competing phases and elements may have used any of our builds. Put on one zero, their energies agreed within 0.13 meV per atom in nine of ten, but about one magnetic run in fifty ended in another state."}, "notes": ["A learned potential took the relaxation's first steps, and DFT finished it. No distortion of lower symmetry was looked for, except any that an order of spins or orbitals brings, so the crystal may be unstable against one.", "The values with spin–orbit coupling rest on a further run, with no atom moved. All the others leave it out.", "The hull is built from a list of measured and predicted phases of these elements, in the same method. Most of those were relaxed by a learned potential and then loosely by DFT, which in a few left the potential's cell as it was.", "A label such as O1 counts that element's sites, in the structure's order.", "The formation energy is relative to fcc Ca, hcp Be, trigonal Te and O₂ molecules.", "Our list of phases has no other structure of this formula, so none was compared.", "The gap in r²SCAN is typically 20 to 30% too narrow, by our tests."], "values": {"formation_energy_eV_per_atom": -2.204, "energy_above_hull_meV_per_atom": 15, "cohesive_energy_eV_per_atom": 5.0, "band_gap_eV": 3.44, "gap_is_direct": true, "least_direct_gap_eV": 3.44, "density_g_per_cm3": 4.7, "volume_Å3_per_atom": 11.35, "magnetic_order": "none", "formation_energy_with_spin_orbit_eV_per_atom": -2.195, "band_gap_with_spin_orbit_eV": 3.45, "least_direct_gap_with_spin_orbit_eV": 3.45, "dimensions_of_bonding": 3, "is_polar": false, "nearest_neighbours_Å": {"Be–O": 1.66, "Te–O": 1.91, "Ca–O": 2.26}, "neighbours": {"Ca": "9 O (5 at 2.26 to 2.39, 2 at 2.69 and 2 at 3.27 Å) and 1 Be at 2.99 Å [2 more O at 3.61 Å]", "Be": "4 O (2 at 1.66 and 2 at 1.69 Å) [BeO₄ tetrahedron, angles 100 to 113°]", "Te": "6 O (2 at 1.91 and 4 at 1.92 Å) [TeO₆ octahedron, angles 86 to 94°]", "O1": "2 Te at 1.92 Å (137° apart) and 1 Ca at 2.26 Å", "O2": "1 Be at 1.66 Å, 1 Te at 1.92 Å and 2 Ca at 2.39 and 2.69 Å", "O3": "1 Be at 1.69 Å, 1 Te at 1.91 Å and 2 Ca at 2.30 and 3.27 Å"}, "shortest_distances_of_other_pairs_Å": {"Ca–Te": 3.27, "Be–Be": 3.81}, "lowest_mixture_of_other_formulas": [{"formula": "CaTeO4", "space_group": "Pbcn", "share_of_atoms": 0.429, "formation_energy_eV_per_atom": -1.963, "structure_is_from": "the Materials Project"}, {"formula": "Ca3Be3Te2O12", "space_group": "Ia-3d", "share_of_atoms": 0.357, "formation_energy_eV_per_atom": -2.443, "structure_is_by_analogy": true}, {"formula": "Be4TeO7", "space_group": "F-43m", "share_of_atoms": 0.214, "formation_energy_eV_per_atom": -2.358, "structure_is_from": "the Materials Project"}], "energy_above_that_mixture_meV_per_atom": 15}, "structure": {"cell": {"a": 6.517, "b": 8.62, "c": 7.132, "beta": 115.02}, "sites": [["Ca", "4e", 0, 0.3439, 0.25], ["Be", "4e", 0, 0.691, 0.25], ["Te", "4a", 0, 0, 0], ["O", "4e", 0, 0.082, 0.25], ["O", "8f", 0.1013, 0.2021, 0.615], ["O", "8f", 0.1927, 0.4356, 0.9094]], "relaxed_in": "r²SCAN", "before_relaxation": {"source": "a calculated one from the Alexandria database", "space_group": "C2/c", "cell": {"a": 6.609, "b": 8.715, "c": 7.233, "beta": 115.41}, "sites": [["Ca", "4e", 0, 0.3437, 0.25], ["Be", "4e", 0, 0.6915, 0.25], ["Te", "4a", 0, 0, 0], ["O", "4e", 0, 0.0833, 0.25], ["O", "8f", 0.1013, 0.2029, 0.6157], ["O", "8f", 0.1914, 0.4361, 0.9074]]}}, "notes_on_the_results": {"notes": ["Through its 9 O, Ca shares edges with 4 Ca, 3 Be and 4 Te, and corners with 2 Be and 2 Te. Through its 4 O, Be shares edges with 3 Ca, and corners with 2 Ca and 4 Te. Through its 6 O, Te shares edges with 4 Ca, and corners with 2 Ca, 4 Be and 2 Te (Te–O–Te 137°).", "No moments survive from a start with parallel spins.", "The band gap is direct, at Γ."]}, "run_times": {"relaxation_and_ground_state": ["The learned potential PET-MAD, first guess at the structure, which DFT may not use (16 atoms): 8 s on 4 vCPUs (AMD EPYC).", "r²SCAN single point, 2 runs (16 atoms): 8 s (36 k-points) and 12 s (48 k-points, spin-polarised) on 4 vCPUs (Intel Xeon).", "r²SCAN single point (16 atoms, 245 k-points): 7 s on 16 vCPUs (Intel Xeon).", "r²SCAN relaxation (16 atoms, 48 k-points, 6 steps): 9 s on 16 vCPUs (AMD EPYC).", "r²SCAN single point with band energies (16 atoms, 48 k-points, bands at 114 k-points): 6 s on 16 vCPUs (Intel Xeon).", "r²SCAN single point with band energies (16 atoms, 48 k-points, bands at 5 k-points): 9 s on 4 vCPUs (Intel Xeon).", "r²SCAN+SOC single point with band energies (16 atoms, 36 k-points, bands at 11 k-points): 11 s on 16 vCPUs (Intel Xeon).", "Together these used 11 vCPU-minutes."]}}